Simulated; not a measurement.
{"formula": "Zr5AlSn3", "space_group": "P6_3/mcm", "property": "optical response and colour of a metal", "method": {"name": "r²SCAN", "program": "dft", "known_error": "In our tests on 21 metals, its reflectance near 633 nm missed the measured one by 4 percentage points in the median, but by 19 to 28 in copper, TiN and AuAl₂, and in an earlier test by 38 in VN."}, "notes": ["The spectrum is that of independent particles, without local fields or spin–orbit coupling. The free electrons' damping isn't calculated, but taken as 0.1 eV. The transitions between bands are smeared by 0.1 eV, and their lifetimes, which would smooth peaks and dips, are left out.", "A reflectance is a flat surface's at normal incidence, and the colour is that of its mirror reflection in daylight. They and ε are means over polarisations. The film is free-standing and has that mean ε, and the sunlight is AM1.5G. The sphere is far smaller than the wavelength, and a value for a range is a mean over photon energy.", "The lowest plasmon is taken as the first energy at which ε₁ rises through zero with an ε₂ under 2, or under 5 if that zero is sharp. The strongest peak of energy loss can lie far higher. Over 8 eV ε₁ often grazes zero, so the plasmon can be many eV wide, and another zero could have counted. Its energy hasn't been tested against measurement."], "values": {"unscreened_plasma_energy_of_free_electrons_eV": 2.77, "least_unscreened_plasma_energy_over_polarisations_eV": 1.94, "polarisation_of_plasmon_and_onset": "along c", "lowest_plasmon_eV": 16.75, "interband_onset_eV": null, "reflectance_percent": {"450 nm": 44, "550 nm": 49, "633 nm": 51, "650 nm": 50}, "permittivity_at_633_nm": {"ε1": 6.4, "ε2": 20}, "interband_ε2": {"0.5 eV": 43, "0.75 eV": 34, "1 eV": 23, "1.25 eV": 19, "1.5 eV": 22, "2 eV": 20, "3 eV": 14, "5 eV": 11}, "colour_CIELAB": {"L*": 76, "a*": 1, "b*": 5, "C*": 5}, "sunlight_absorbed_by_an_opaque_piece_percent": 48, "daylight_through_a_10_nm_film_percent": 25, "width_of_hyperbolic_range_eV": 0.0, "absorption_of_a_small_sphere_in_water_um2_per_um3": {"400 to 700 nm": 15, "700 to 1350 nm": 5.4}, "mean_interband_ε2_from_800_to_2500_nm": 27}, "structure": {"cell": {"a": 8.712, "c": 5.895}, "sites": [["Zr", "4d", "1/3", "2/3", 0], ["Zr", "6g", 0.2692, 0, 0.25], ["Al", "2b", 0, 0, 0], ["Sn", "6g", 0.6141, 0, 0.25]], "relaxed_in": "r²SCAN", "starting_structure": "a measured one from the Crystallography Open Database"}, "ground_state": {"method": "r²SCAN", "program": "dft", "energy_above_hull_meV_per_atom": 0, "magnetic_order": "none"}, "notes_on_the_results": {"notes": ["The free electrons' plasma energy is 2.77 eV (1.9 across c and 3.9 along c). The plasmon is given for light polarised along c, where the crystal conducts best. That polarisation's ε₁ first rises through zero at 2.29 eV, but with an ε₂ of 13 that is too damped to count as a plasmon. The lowest zero that is sharp, or has little loss, is the plasmon at 16.75 eV.", "For light polarised along c, the ε₂ of the transitions between bands is already over 1 at 0.3 eV, the lowest energy that is looked at, so no onset is given. A clear window, in which it stays under 1 just above the plasmon, is looked for only where the plasmon lies under 5 eV.", "At 633 nm, by axis, ε is 10 + 22i across c and −1.2 + 16i along c.", "The absorption of a small sphere of it in water has no strong, clear peak between 0.5 and 5 eV, but rises to 44 μm² per μm³ by 5 eV. The sphere's plasmon needs ε₁ near −3.5 and a small ε₂.", "From 0.54 eV to 2.29 eV, ε₁ is negative for one polarisation and positive for another, and that is the widest of several such stretches. But to count as hyperbolic it has to be larger in size than ε₂ in both, and no such range is 0.05 eV wide. Within that stretch it comes nearest at 1.12 eV, where ε is 7.4 + 21i across c and −8.6 + 24i along c."]}, "run_times": {"this_property": ["r²SCAN single point with independent-particle optics (18 atoms, 200 k-points, 160 empty bands): 67 min on 4 vCPUs (AMD EPYC)."]}}